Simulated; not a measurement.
{"formula": "Sr4RhTaO8", "space_group": "Cmmm", "property": "point defect", "of": {"defect": "Ta on Rh's site"}, "method": {"name": "r²SCAN supercell at one k-point, searched from several starting structures in PBEsol, relaxed in VASP, given its energies by single points in our DFT code, corrected for its size, and set against HSE06's band edges", "program": "VASP 6.6.1 for the supercells' structures, with our DFT code for their energies, our DFT code for the band edges and the permittivity, and pydefect 0.10.1 for the correction", "known_error": "This sort of defect wasn't checked systematically, but donors' levels deeper than 0.1 eV were 0.4 eV from measured ones on average, and anion vacancies' 0.6 eV; formation energies were 0.5 eV off for Schottky and Frenkel pairs, nearly all in halides, and a like calculation of neutral oxygen vacancies was 0.8 eV off. All those tests but the oxygen vacancies' had VASP's energies for the supercells, and not our DFT code's. The cells weren't relaxed again in our DFT code, which would usually change the energies only slightly."}, "notes": ["Charges from +2 to 0 were calculated, in a supercell of 84 atoms whose images lie 11.1 Å apart. There, at one mean-value k-point, away from Γ, VASP relaxed ten defect structures with PBEsol, and then, with r²SCAN, the best at each charge that the defect held. A relaxation stops, often at its first step in the second functional, once it is predicted to gain under 4 meV more in the first or 8 meV in the second, and that gain is counted. One that runs out of steps may have up to 50 meV left. The size correction (after Kumagai and Oba) uses a static permittivity of 13 to 21 by axis.", "Where Ta has a partly filled d or f shell, its levels are less sure, since r²SCAN misplaces such a shell.", "Each charge's spin was chosen at a k-point that splits degenerate levels, and in PBEsol unless another came close there, so a higher one may be the true one. Only the nearest neighbours are listed, so longer bonds may be left out. In such a compound of Rh and Ta, HSE06's gap may be too wide as well as too narrow, and the levels' depths err with it. The edges' error also passes into the formation energies of charged states, and of those with a shallow or localised carrier.", "The remaining notes are on the crystal's structure and ground state.", "In our tests on compounds of Rh, Ir, Pd, Pt or Au with oxygen or a halogen, the gap in r²SCAN was typically 30 to 50% narrower than HSE06's, which may itself be too wide."], "caution": "Some of these results are doubtful; see the notes after them.", "values": {"host_band_gap_eV": 3.5, "stable_charges": [2, 1, 0], "further_charges_may_be_stable": true, "transition_levels": [{"charges": "+2/+1", "above_valence_band_eV": null, "below_conduction_band_eV": null}, {"charges": "+1/0", "above_valence_band_eV": null, "below_conduction_band_eV": null}], "formation_energy_with_fermi_level_at_valence_band_top_eV": {"+2": -2.47, "+1": null, "0": null}, "formation_energy_with_fermi_level_in_mid_gap_eV": 1.02, "growth_for_these_energies": {"favours_the_defect": "most", "chemical_potentials_from_elements_at_0_K_eV": {"Ta": -7.23, "Rh": 0.0}, "in_equilibrium_with": ["elemental Rh", "solid Sr₆Ta₂O₁₁ (structure by analogy)", "solid Sr₄Ta₂O₉ from Alexandria"]}, "opposite_growth": {"chemical_potentials_from_elements_at_0_K_eV": {"Ta": -9.05, "Rh": -0.3}, "in_equilibrium_with": ["solid Sr₂RhO₄ from the Materials Project"], "adds_to_formation_energy_eV": 1.53}, "unpaired_electrons": {"+2": 0, "+1": 1}}, "structure": {"cell": {"a": 5.574, "b": 12.697, "c": 5.568}, "sites": [["Sr", "4i", 0, 0.3524, 0], ["Sr", "4j", 0, 0.1453, 0.5], ["Rh", "2a", 0, 0, 0], ["Ta", "2c", 0.5, 0, 0.5], ["O", "4i", 0, 0.1642, 0], ["O", "4j", 0, 0.34, 0.5], ["O", "8o", 0.2529, 0, 0.2539]], "relaxed_in": "r²SCAN", "starting_structure": "a guess, made by putting other elements into another crystal's structure, and relaxing or resizing it with learned potentials"}, "ground_state": {"method": "r²SCAN", "program": "our DFT code", "energy_above_hull_meV_per_atom": 0, "magnetic_order": "none"}, "notes_on_the_results": {"notes": ["Aligned by the mean electrostatic potential, HSE06's valence-band top lies 0.96 eV below r²SCAN's, and its conduction-band bottom 0.68 eV above r²SCAN's, whose gap is 1.86 eV with the supercell's settings. These values leave out spin–orbit coupling, which hardly changes the ground state's gap. Unless it is said below, a deep level stays put while those edges move, so its depth changes by that edge's shift.", "The formation energies and levels are from single points in our DFT code with r²SCAN, at the same k-point, on the structures that VASP relaxed: the perfect cell's and the defect's at a charge of +2, and also as the trapped electron distorts it. The elements' energies are our DFT code's too, as the chemical potentials are. The structures, the spins, the orbitals that decide which states count, the band masses and the relaxation that follows a capture are VASP's. So are r²SCAN's own gap and band edges above, and the energy by which the perfect crystal traps a carrier, which therefore compares only roughly with the energies here.", "It isn't known whether the defect can turn negative.", "At a charge of +2, it has 6 O at 1.97 Å, where Rh had 6 O at 2.00 to 2.09 Å. At a charge of +1 the defect has the localised electron. 58% of its orbital is on one Ta. The Ta's 6 bonds to O, of 1.97 Å, lengthen by between 0.02 and 0.05 Å.", "The following capture's numbers are only for information, and aren't settled, since the energy of one of its two charges isn't. At a charge of +1 the defect can capture a hole from the valence-band top, which frees 3.25 eV. The atoms then move, by 1.1 amu^½ Å in mass-weighted distance, and give 0.68 eV to phonons, so the emission peaks at 2.58 eV. Of that relaxation, 0.32 eV is the correction for the cell's size, mostly for the ions' polarisation beyond it. The motion and its forces are only those within the cell. By the forces that set off that motion, the phonons' mean energy is 95 meV, and so the Huang–Rhys factor is 7.2. That makes the band 0.60 eV wide at half its height in the cold, and 0.61 eV at 300 K. The two states' parabolas cross 2.4 eV up, which is the classical barrier to capture without light. Any error in HSE06's gap passes into these energies.", "An electron traps itself beside it by 0.20 eV, and in the perfect crystal by 0.29 eV, both by VASP, so the defect hardly binds it, and the energy and levels at a charge of +1 aren't counted.", "These numbers aren't settled, and are only for information. With the Fermi level at the valence-band top, the formation energy came out at 0.78 eV at a charge of +1 and 4.26 eV or less at 0. A bound isn't a run's energy, but that of the next charge with a weakly bound carrier added. A localised carrier's energy is from an orbital of the distorted cell without it, and moves with its band edge from r²SCAN to HSE06. Counted from the valence-band top, the runs put the level (+2/+1) at 3.25 eV.", "O₂ is taken as no richer than at 1000 K and 1 bar, and all else is at 0 K. With the Fermi level less than 1.24 eV above the valence-band top its energy is below zero, so it would form until it had pushed the Fermi level back."]}, "run_times": {"this_property": ["Our DFT code, r²SCAN single point (14 atoms, 48 k-points): 13 s on 4 vCPUs (Intel Xeon).", "Our DFT code, HSE06 single point with band energies (14 atoms, 48 k-points, bands at 3 k-points): 2.2 min on 16 vCPUs (Intel Xeon).", "Our DFT code, r²SCAN single point with band energies (14 atoms, 162 k-points, bands at 4 k-points): 22 s on 4 vCPUs (Intel Xeon).", "Our DFT code, r²SCAN DFPT Γ-point phonons, permittivity and Born charges with their ground state (14 atoms, 96 k-points, further k-points of its own for the field's response): 52 s on 16 vCPUs (AMD EPYC).", "pydefect, finite-size charge corrections, 11 runs: 2 to 6 s each on 4 vCPUs, summing to 37 s.", "Our DFT code, r²SCAN single point, 3 runs (84 atoms, 1 k-point): from 26 s (charged cell) to 36 s on 4 vCPUs (Intel Xeon), summing to 89 s.", "Our DFT code, r²SCAN single point with band energies (14 atoms, 162 k-points, bands at 16 k-points): 14 s on 4 vCPUs (Intel Xeon).", "Its runs, timed or not, include those on the perfect crystal, and any on an element, but not those behind its hull of competing phases."]}}